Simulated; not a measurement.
{"formula": "Ag2In2SiS6", "space_group": "Cc", "property": "second-order optical susceptibility", "method": {"name": "r²SCAN perturbation theory to third order, for the electrons at low frequency with the ions held", "program": "The DFT code, with our own scripts for the figures over directions", "known_error": "In our tests on CdTe, ZnGeP₂, GaAs and ZnO, whose gaps in r²SCAN are under 1.5 eV, the largest entries were 1.2, 1.2, 1.35 and 3.2 times those measured with infrared light (ZnO's by Zu et al., arXiv:2304.14532), and a smaller entry was far rougher."}, "notes": ["The response has local fields but no excitons, and keeps r²SCAN's own gap, which is about 1.4 eV on its k-mesh, though a mesh can miss the band edges.", "d is half of χ⁽²⁾, in Voigt's notation with x along a, y along b and z normal to both. Symmetry, and Kleinman's at low frequency, gives the entries that aren't listed, and all change sign in the inverted crystal.", "A powder's d is Kurtz and Perry's root mean square over orientations, which ignores phase matching. The largest d is a size, without its sign.", "The remaining notes are on the crystal's structure and ground state.", "r²SCAN puts Cu's and Ag's filled d levels too high, so such a compound's gap is typically 0.6 to 1.1 eV too narrow, and can close."], "structure": {"cell": {"a": 12.247, "b": 7.209, "c": 12.225, "beta": 109.39}, "sites": [["Ag", "4a", 0, 0.0871, 0], ["Ag", "4a", 0.1998, 0.2908, 0.6515], ["In", "4a", 0.019, 0.4055, 0.3023], ["In", "4a", 0.3388, 0.0616, 0.0001], ["Si", "4a", 0.2722, 0.2327, 0.2445], ["S", "4a", 0.0087, 0.2633, 0.4838], ["S", "4a", 0.2021, 0.2564, 0.0613], ["S", "4a", 0.2011, 0.003, 0.7994], ["S", "4a", 0.2231, 0.474, 0.3183], ["S", "4a", 0.393, 0.2293, 0.6156], ["S", "4a", 0.4551, 0.2401, 0.2957]], "relaxed_in": "r²SCAN", "starting_structure": "a calculated one from the Materials Project"}, "values": {"powder_d_pm_per_V": 6.73, "largest_d_with_pump_and_harmonic_polarised_alike_pm_per_V": 8.95, "light_polarised_for_that_d": "at θ = 76° from z and φ = 0° from x", "d_pm_per_V": {"d11": 7.17, "d32": 7.0, "d31": 4.72, "d13": -4.46, "d33": -4.35, "d12": 0.83}, "refractive_indices_for_light_polarised": {"along b": 2.374, "at θ = 63° from z and φ = 0° from x": 2.431, "at θ = 27° from z and φ = 180° from x": 2.448}, "miller_ratio_pm_per_V": 0.059}, "ground_state": {"method": "r²SCAN", "program": "dft", "energy_above_hull_meV_per_atom": 0, "magnetic_order": "none"}, "notes_on_the_results": {"notes": ["Miller's ratio is the powder's d over the cube of the mean linear susceptibility. The run bounds its own numerical error at 0.04 pm/V in an entry of d."]}, "run_times": {"this_property": ["r²SCAN DFPT Raman tensors and χ⁽²⁾ with their ground state (22 atoms, 32 k-points, 196-point k-mesh for the density and further k-points of its own for the field's response): 14 min on 16 vCPUs (AMD EPYC)."]}}